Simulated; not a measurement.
{"material": "P4/mmm NbRu(101) on I4/m Ti₅Te₄(110)", "family": "joints between two conductors", "design": {"substrate": "Ti5Te4", "film": "NbRu", "fit": 1}, "method": "One abrupt interface between two stoichiometric slabs in vacuum, at 0 K, with the film strained to the substrate. Indices are on the axes of each space group's standard setting. Each crystal was relaxed beforehand in r²SCAN+rVV10 in VASP. The learned potential PET-MAD ranked its faces and endings, and with D3 chose the arrangement, and but for magnetic metals and some other magnets set the film's thinning and inner displacements and each slab's far face, which DFT holds as they are. r²SCAN+rVV10 in our DFT code (PAW, 480 eV, dipole correction) relaxed up to 6 Å on each side of the interface, and the same atoms of each slab alone, for up to three pairs of endings. The values are those of the pair with the highest work of separation less the cost of its two cuts, which is the potential's less what the bare slabs gain in DFT.", "check_against_measurements": {"summary": "The works were compared with published values for 30 pairs. The 6 pairs of solid elements, whose values rest on estimated surface energies, were 0.27 J/m² off (root mean square), but the 24 of a metal on a carbide, nitride or boride, mostly measured as liquid drops and then raised by 28% (the median by which the solid metals' calculated surface energies exceed their liquids' measured surface tensions), were 1.3 J/m² too high on average, and their differences hardly beat predicting none (1.15 against 1.26 J/m²). The work functions of 41 faces, nearly all of elements, were 0.31 eV off, and 0.11 eV too low on average. Works between other compounds, and the distance, are unchecked. About a fifth of the library was added after this comparison: most of its magnets, ordered alloys and semimetals, every crystal of over 24 atoms, and those with Pr, Nd or a noble gas.", "properties": {"work of separation": {"bar": "missed, with an error in a change of 1.18 J/m², against a bar of 0.45 and 1.44 for predicting no change", "least_change_taken_as_resolved": "1.45 J/m²"}, "contact potential": {"bar": "missed, with an error in a change of 0.41 eV, against a bar of 0.30 and 0.82 for predicting no change", "least_change_taken_as_resolved": "0.45 eV"}}}, "warnings": ["Nothing tests how far the two crystals would react in time, or whether this interface could be grown. Other faces, endings or oxygen contents can give very different values."], "substrate": {"formula": "Ti5Te4", "space_group": "I4/m", "lattice_lengths_A": [10.152, 10.152, 3.738], "face": "(110)", "cells_in_the_ending": 1, "outer_planes_before_relaxing": "TiTe, Te at 0.8 Å, Ti at 2.0 Å, Ti at 2.4 Å", "on_the_relaxed_bare_face": "each element's outermost atom lies at a depth of 0.0 Å for Te and 0.5 Å for Ti", "bare_work_function_eV": 3.8}, "film": {"formula": "NbRu", "space_group": "P4/mmm", "lattice_lengths_A": [3.039, 3.039, 3.399], "face": "(101)", "cells_in_the_ending": 1, "outer_planes_before_relaxing": "NbRu, NbRu at 2.3 Å", "on_the_relaxed_bare_face": "each element's outermost atom lies at a depth of 0.0 Å for Nb and 0.3 Å for Ru", "note": "The lattice lengths are the unstrained crystal's, and the bare levels the strained film's.", "bare_work_function_eV": 4.47}, "fit": "4 cells of NbRu(101) on 2 of Ti₅Te₄(110), with [12-1] along [1-1-1], in 53.7 Å² and 84 atoms; the film is strained by −0.1% and −3.1% in the plane and +1.8% along its normal", "values": {"work_of_separation_J_per_m2": 2.26, "shortest_distance_across_A": 2.49, "contact_potential_eV": 0.67}, "standard_errors": {}, "definitions": {"work_of_separation_J_per_m2": "The energy to part the interface into two relaxed slabs, with the film still strained.", "shortest_distance_across_A": "The shortest distance between an atom of the substrate and one of the film.", "contact_potential_eV": "The film's work function less the substrate's, on the bare faces that join."}, "search": ["the learned potential PET-MAD, with D3's dispersion, relaxed 32 placings, and has a work of separation of 2.61 J/m² for this one", "Ti₅Te₄ ends, before relaxing and in one cell of its face, in TiTe, Te at 0.8 Å, Ti at 2.0 Å, Ti at 2.4 Å", "NbRu ends, before relaxing and in one cell of its face, in NbRu, NbRu at 2.3 Å"], "other_endings": [], "bonding": "shortest distance across 2.49 Å (Ru–Ti, the film's atom first); contacts within 1.17 times their covalent radii and 0.7 Å of both atoms' shortest: Ru–Ti 5.6 per nm² at 2.49–3.19 Å, Ru–Te 5.6 per nm² at 2.66–2.77 Å, Nb–Te 11.2 per nm² at 2.85–3.49 Å, Nb–Ti 5.6 per nm² at 2.86–3.14 Å", "structure": {"cell_A": [[-1.869, 7.179, 0.0], [-7.475, 0.0, 0.0], [0.0, 0.0, 40.32]], "symbols": "Te Ti Te Ti Ti Ti Te Ti Te Te Ti Te Ti Ti Ti Te Ti Te Te Ti Te Ti Ti Ti Te Ti Te Te Ti Te Ti Ti Ti Te Ti Te Nb Ru Nb Ru Nb Ru Nb Ru Nb Ru Nb Ru Nb Ru Nb Ru Nb Ru Nb Ru Nb Ru Nb Ru Nb Ru Nb Ru Nb Ru Nb Ru Nb Ru Nb Ru Nb Ru Nb Ru Nb Ru Nb Ru Nb Ru Nb Ru", "substrate_atoms": 36, "positions_from_the_learned_potential_A": [[-1.87, 5.59, 7.31], [-1.87, 0.38, 7.83], [-7.48, 2.4, 8.09], [-7.47, 4.89, 9.28], [-5.61, 7.14, 9.8], [-1.87, 2.22, 10.17], [-1.87, 4.72, 11.34], [-7.48, 6.72, 11.96], [-7.48, 1.59, 12.16], [-7.48, 5.59, 14.49], [-7.48, 0.45, 14.69], [-1.87, 2.44, 15.24], [-1.9, 4.94, 16.47], [-1.85, 0.03, 16.88], [-7.51, 2.23, 17.27], [-7.47, 4.72, 18.5], [-9.2, 6.73, 19.31], [-1.89, 1.58, 19.27], [-5.61, 5.59, 7.31], [-5.61, 0.38, 7.83], [-3.74, 2.4, 8.09], [-3.74, 4.89, 9.28], [-1.87, 7.14, 9.8], [-5.61, 2.22, 10.17], [-5.61, 4.72, 11.34], [-3.74, 6.72, 11.96], [-3.74, 1.59, 12.16], [-3.74, 5.59, 14.49], [-3.74, 0.45, 14.69], [-5.61, 2.44, 15.29], [-5.58, 4.97, 16.47], [-5.62, 0.0, 16.9], [-3.69, 2.31, 17.28], [-3.76, 4.84, 18.57], [-5.74, 6.79, 19.05], [-5.59, 1.79, 19.21], [-6.79, 2.76, 33.01], [-6.57, 5.44, 32.76], [-5.38, 4.57, 30.62], [-7.98, 3.64, 30.83], [-6.49, 3.15, 28.36], [-6.26, 5.84, 28.36], [-4.99, 5.05, 25.97], [-7.66, 4.07, 26.17], [-6.24, 3.58, 23.78], [-5.93, 6.34, 23.59], [-4.67, 5.48, 21.32], [-7.22, 4.89, 21.19], [-1.65, 4.56, 33.01], [-7.03, 0.05, 32.76], [-7.71, 6.36, 30.62], [-2.84, 5.44, 30.83], [-1.35, 4.94, 28.36], [-6.73, 0.45, 28.36], [-7.17, 6.72, 26.03], [-2.31, 6.08, 25.96], [-8.39, 5.13, 23.64], [-6.56, 0.73, 23.94], [-5.36, 0.26, 21.55], [-2.2, 6.44, 21.7], [-3.99, 6.35, 33.01], [-1.89, 1.85, 32.76], [-0.7, 0.98, 30.62], [-3.31, 0.05, 30.83], [-3.69, 6.74, 28.36], [-1.59, 2.25, 28.36], [-7.82, 1.49, 26.13], [-2.84, 0.7, 26.0], [-3.47, 7.12, 23.78], [-1.46, 2.53, 23.91], [-7.63, 2.13, 21.62], [-2.75, 0.98, 21.71], [-4.45, 0.97, 33.01], [-4.23, 3.64, 32.76], [-3.04, 2.77, 30.62], [-5.64, 1.85, 30.83], [-4.16, 1.35, 28.36], [-3.92, 4.04, 28.36], [-2.82, 3.46, 26.07], [-5.33, 2.25, 26.22], [-4.1, 1.92, 23.82], [-3.54, 4.56, 23.58], [-2.33, 3.73, 21.3], [-4.96, 2.95, 21.57]], "relaxed_positions_A": [[-1.87, 5.59, 7.31], [-1.87, 0.38, 7.83], [-7.48, 2.4, 8.09], [-7.47, 4.89, 9.28], [-5.61, 7.14, 9.8], [-1.87, 2.22, 10.17], [-1.87, 4.72, 11.34], [-7.48, 6.72, 11.96], [-7.48, 1.59, 12.16], [-7.48, 5.59, 14.49], [-7.48, 0.45, 14.69], [-1.87, 2.44, 15.27], [-1.9, 4.94, 16.49], [-1.85, 0.02, 16.88], [-7.51, 2.22, 17.3], [-7.48, 4.7, 18.5], [-9.2, 6.71, 19.3], [-1.89, 1.55, 19.26], [-5.61, 5.59, 7.31], [-5.61, 0.38, 7.83], [-3.74, 2.4, 8.09], [-3.74, 4.89, 9.28], [-1.87, 7.14, 9.8], [-5.61, 2.22, 10.17], [-5.61, 4.72, 11.34], [-3.74, 6.72, 11.96], [-3.74, 1.59, 12.16], [-3.74, 5.59, 14.49], [-3.74, 0.45, 14.69], [-5.61, 2.43, 15.32], [-5.58, 4.98, 16.48], [-5.64, 0.0, 16.91], [-3.7, 2.31, 17.31], [-3.74, 4.86, 18.56], [-5.77, 6.74, 19.09], [-5.59, 1.74, 19.23], [-6.74, 2.84, 33.05], [-6.52, 5.51, 32.8], [-5.33, 4.64, 30.66], [-7.93, 3.72, 30.86], [-6.44, 3.22, 28.39], [-6.21, 5.91, 28.39], [-5.0, 5.04, 25.96], [-7.65, 4.09, 26.21], [-6.22, 3.54, 23.78], [-5.89, 6.32, 23.62], [-4.61, 5.45, 21.37], [-7.15, 4.85, 21.25], [-1.6, 4.63, 33.05], [-6.98, 0.13, 32.8], [-7.66, 6.44, 30.66], [-2.79, 5.51, 30.86], [-1.3, 5.01, 28.39], [-6.68, 0.53, 28.39], [-7.16, 6.73, 26.06], [-2.34, 6.06, 26.09], [-8.35, 5.1, 23.74], [-6.53, 0.69, 23.96], [-5.32, 0.2, 21.62], [-2.16, 6.39, 21.73], [-3.94, 6.43, 33.05], [-1.84, 1.92, 32.8], [-0.65, 1.05, 30.66], [-3.26, 0.13, 30.86], [-3.64, 6.81, 28.39], [-1.54, 2.32, 28.39], [-7.77, 1.53, 26.16], [-2.83, 0.68, 26.1], [-3.44, 7.1, 23.85], [-1.44, 2.51, 23.9], [-7.55, 2.03, 21.6], [-2.71, 0.88, 21.7], [-4.4, 1.04, 33.05], [-4.18, 3.72, 32.8], [-2.99, 2.85, 30.66], [-5.59, 1.92, 30.86], [-4.11, 1.43, 28.39], [-3.87, 4.12, 28.39], [-2.82, 3.42, 26.08], [-5.3, 2.28, 26.24], [-4.1, 1.9, 23.84], [-3.53, 4.54, 23.62], [-2.24, 3.62, 21.45], [-4.84, 2.93, 21.53]], "largest_force_eV_per_A": 0.062}, "run_times": ["structure search with the learned potential PET-MAD and D3 (84 atoms): 198 s on 16 vCPUs (AMD EPYC).", "r²SCAN+rVV10 relaxation of a slab in our DFT code, 3 runs (36 to 84 atoms): 24 to 326 s each on 16 vCPUs (AMD EPYC, Intel Xeon).", "r²SCAN+rVV10 single point of a slab in our DFT code, 3 runs (36 to 84 atoms): 27 to 602 s each on 16 vCPUs (AMD EPYC, Intel Xeon)."]}